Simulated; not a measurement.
{"material": "amorphous SiO₂/largely crystalline HfO₂ with an oxide layer of 75% Sr and 25% Tc", "family": "dipole layers between amorphous silica and largely crystalline hafnia", "design": {"dopant": "Tc", "codopant": "Sr", "share": 75}, "added_cations_1e14_per_cm2": {"Sr": 5.44, "Tc": 1.81}, "method": "Learned potentials made this structure. NEP89 quenched the two films, and PET-MAD relaxed them, and then, with every mass set to 25 u, melted the middle of the stack at 5000 K, held it at 3200 K for 4.5 ps, cooled it to 1400 K in 9 ps and then to 100 K, and relaxed it. r²SCAN at 500 eV (PAW, Γ point, dipole correction) then relaxed it for up to 12 steps, towards 0.12 eV/Å. Atoms tagged 0 stayed where the potentials put them, and those tagged 2 moved as one body. The undoped stacks' and crystalline oxides' values were calculated beforehand in the DFT code, with the same PAW files. A threshold shift is the vacuum step of a blank, which is the same stack with a layer of HfO₂, less this stack's. In trials with Tc alone, no chain of bonds joined the silica to the hafnia in 8 of 11 cells. The shift of such a cell is that of two separate faces with the oxide between them, and not of a bonded gate stack.", "check_against_measurements": "This method missed its check: for six elements, differences between mean shifts were 0.32 V off, where 0.25 was allowed and predicting no change gives 0.44. That supports a large change's direction, and not its size. The other quantities are unchecked. Measured with Sr alone, in other stacks: the most negative of five caps of unknown dose (Kirsch et al., Applied Physics Letters, 2008), whose shifts were 0.25 to 0.6 V in size (Sivasubramani et al., VLSI Symposium 2007). No measured shift was compared for Tc.", "limits": "There is no silicon channel, gate metal or fixed charge, and the layer was put at the interface by hand. The potentials have no explicit long-range electrostatics. PET-MAD's energies favour large dipoles more than r²SCAN's do, so it probably exaggerates differences between layers. The slab's free faces can set its gap. The melt's height is fixed by an assumed volume for each oxide, which the added thickness mostly repeats.", "note": "This is one small glass. Its step scatters from glass to glass by 0.6 to 1.2 V, depending on the layer, so only the mean of many is a prediction. A state's shares are as the DFT code divides it among the atoms, and another division would give other shares.", "zero_of_the_shifts": "The blank only adds HfO₂ to HfO₂, which should shift nothing, yet its vacuum step lies 0.26 ± 0.05 V from that of the stack with no layer, for an unknown cause. So the zero of these shifts is unsure by about that much, and those from the blank were mostly more negative than the measured ones.", "threshold_shift_of_all_cells_V": {"mean": -0.883, "standard_error": 0.09, "cells": 110, "mean_from_the_stack_with_no_layer": -0.602}, "r2SCAN": {"vacuum_step_hafnia_less_silica_eV": -0.013, "slab_gap_eV": 0.434, "highest_filled_state_shares": {"O": 0.93, "Si": 0.0, "Hf": 0.0, "Sr": 0.07, "Tc": 0.01}, "lowest_empty_state_shares": {"O": 0.49, "Si": 0.01, "Hf": 0.01, "Sr": 0.0, "Tc": 0.49}, "threshold_shift_V": -1.571, "largest_force_left_eV_per_angstrom": 0.095, "dopants": {"Sr": {"effective_coordination_number": 4.67, "oxygen_bond_angstrom": 2.486, "share_of_its_oxygens_on_Si": 0.55, "share_of_its_oxygens_on_Hf": 0.27}, "Tc": {"effective_coordination_number": 3.97, "oxygen_bond_angstrom": 1.74, "share_of_its_oxygens_on_Si": 0.11, "share_of_its_oxygens_on_Hf": 0.56}}, "Si_O_Si_bridges": 44, "oxygens_on_one_Si": 8, "O_O_bonds": 0}, "structure_from_the_learned_potentials": {"cell_angstrom": [10.5, 10.5, 30.0], "elements": "O O Si O O O O Si O O O Si O O O Si O Si Si O O O O O O O Si O Si Si O O O Si O O Si O Si O Si O O O O Si O O Si O Si O O O O Si O O Si O O Si Si O O Si Si O Si Si O O O Hf O Hf O Hf Hf Hf Hf Hf O O O O O Hf O O O O O O O Hf O Hf O Hf O Hf O O Hf O Hf O Hf O O O Hf O O O O Hf O O O O O Hf O Hf Hf O O O Hf O Hf O O O O Hf O Hf O O O O Sr O O O O O O O O Sr Sr Sr O Sr O O Tc O O Sr Tc", "tags": "011101100111100111110100110110010101000001100110000011000111101100001101111222121222221211121211222122211122121111222122121211211211111122222121111111111111111111111", "positions_angstrom": [[8.967, 6.445, 8.269], [0.964, 7.446, 13.749], [1.096, 1.933, 10.832], [5.07, 6.713, 9.848], [9.405, 0.626, 8.155], [8.344, 2.832, 15.04], [9.399, 4.868, 10.431], [9.169, 3.607, 6.4], [5.308, 5.463, 5.442], [6.167, 2.891, 13.35], [7.328, 9.358, 12.441], [7.431, 7.745, 12.016], [3.241, 6.55, 11.793], [7.286, 8.563, 8.033], [1.901, 3.538, 7.682], [2.107, 8.54, 13.875], [9.135, 10.39, 10.893], [2.07, 4.314, 9.049], [9.885, 10.364, 9.478], [2.793, 9.623, 9.868], [4.008, 9.13, 7.522], [3.612, 4.731, 9.225], [6.119, 5.39, 7.874], [0.86, 5.498, 8.942], [4.506, 10.496, 11.607], [8.101, 1.272, 12.923], [3.455, 10.267, 8.517], [8.473, 3.954, 12.698], [2.918, 10.236, 11.396], [6.698, 5.622, 6.322], [3.082, 10.198, 5.36], [0.693, 0.746, 9.799], [2.336, 0.606, 7.694], [7.823, 0.237, 11.746], [7.866, 4.524, 5.975], [2.201, 1.154, 11.706], [9.377, 0.523, 6.528], [7.292, 7.122, 5.966], [1.704, 3.716, 6.08], [3.676, 7.601, 5.226], [1.979, 0.696, 6.099], [2.226, 9.143, 12.336], [5.83, 7.406, 12.222], [3.804, 6.419, 7.406], [4.608, 0.813, 9.04], [4.941, 3.439, 12.402], [4.947, 2.555, 11.004], [8.884, 2.026, 6.076], [8.414, 7.812, 8.944], [9.402, 3.874, 7.985], [4.685, 5.792, 8.597], [0.396, 0.261, 5.951], [1.758, 3.259, 10.197], [0.419, 4.977, 12.583], [2.661, 4.949, 5.517], [9.754, 5.168, 8.89], [0.123, 4.007, 5.718], [10.296, 2.536, 11.562], [7.764, 2.755, 13.572], [5.359, 4.925, 11.85], [7.851, 7.613, 10.432], [7.172, 8.71, 6.399], [9.824, 4.084, 11.83], [3.584, 3.402, 13.182], [8.358, 9.813, 6.03], [4.127, 9.036, 5.905], [3.829, 6.07, 5.823], [2.122, 2.226, 5.523], [4.786, 6.382, 11.445], [5.218, 1.062, 10.549], [5.762, 9.239, 5.733], [9.818, 8.746, 9.108], [0.264, 6.97, 20.974], [7.307, 3.161, 19.505], [5.529, 2.029, 19.111], [3.792, 9.379, 23.239], [0.29, 5.497, 24.719], [2.039, 1.542, 24.342], [3.671, 8.509, 19.217], [7.287, 4.135, 23.249], [5.583, 5.815, 20.741], [2.04, 6.794, 24.347], [9.03, 5.545, 22.767], [7.292, 7.942, 24.774], [9.028, 0.294, 22.756], [0.29, 7.94, 24.77], [3.71, 9.628, 21.104], [0.289, 4.131, 23.244], [7.297, 9.734, 21.082], [2.0, 9.757, 19.095], [8.995, 1.995, 18.955], [5.542, 8.264, 22.958], [5.655, 4.596, 19.146], [2.038, 5.544, 22.764], [3.879, 6.93, 20.536], [2.534, 5.899, 17.527], [7.287, 2.69, 24.771], [7.289, 9.38, 23.239], [9.036, 3.018, 22.955], [8.958, 5.961, 20.535], [9.039, 8.264, 22.955], [0.288, 9.38, 23.24], [7.284, 0.248, 24.713], [0.386, 4.388, 21.105], [0.206, 8.443, 19.417], [0.267, 9.648, 21.105], [9.035, 1.544, 24.341], [5.538, 3.018, 22.958], [2.04, 0.582, 20.656], [5.541, 5.546, 22.765], [0.225, 1.67, 20.872], [1.431, 5.631, 16.016], [0.224, 3.136, 19.527], [3.802, 1.64, 20.875], [3.791, 0.245, 24.712], [2.041, 3.015, 22.952], [0.29, 2.688, 24.764], [8.968, 0.459, 20.594], [5.537, 0.295, 22.754], [3.79, 7.939, 24.769], [7.258, 4.408, 21.143], [2.04, 8.265, 22.955], [9.037, 4.428, 19.232], [5.541, 6.794, 24.352], [5.312, 9.616, 19.075], [3.813, 3.113, 19.461], [5.537, 1.54, 24.342], [7.145, 6.914, 20.434], [3.737, 4.385, 21.058], [0.281, 0.247, 24.712], [5.568, 0.429, 20.599], [9.313, 7.127, 18.914], [1.951, 5.858, 20.7], [9.278, 9.842, 18.947], [3.946, 4.307, 17.435], [7.299, 1.702, 20.855], [7.286, 5.498, 24.729], [9.038, 6.795, 24.351], [3.786, 2.687, 24.771], [3.79, 4.131, 23.246], [2.037, 0.292, 22.759], [1.9, 4.611, 19.044], [3.789, 5.497, 24.721], [3.249, 10.227, 16.81], [8.461, 1.034, 16.603], [7.185, 9.641, 16.201], [4.05, 7.235, 17.652], [5.32, 4.924, 15.32], [3.468, 8.12, 14.54], [0.669, 0.951, 16.837], [8.439, 7.028, 12.977], [6.76, 3.387, 17.131], [2.034, 2.111, 19.138], [9.743, 5.877, 14.586], [2.725, 5.386, 13.926], [5.726, 9.055, 14.539], [0.766, 8.659, 17.058], [7.312, 8.437, 18.275], [1.482, 9.912, 14.707], [1.84, 7.167, 19.011], [5.725, 4.752, 16.955], [6.788, 0.733, 10.603], [6.708, 6.117, 17.231], [0.912, 7.081, 11.333], [1.595, 10.065, 16.491]]}, "structure_after_r2SCAN": {"cell_angstrom": [10.5, 10.5, 30.0], "elements": "O O Si O O O O Si O O O Si O O O Si O Si Si O O O O O O O Si O Si Si O O O Si O O Si O Si O Si O O O O Si O O Si O Si O O O O Si O O Si O O Si Si O O Si Si O Si Si O O O Hf O Hf O Hf Hf Hf Hf Hf O O O O O Hf O O O O O O O Hf O Hf O Hf O Hf O O Hf O Hf O Hf O O O Hf O O O O Hf O O O O O Hf O Hf Hf O O O Hf O Hf O O O O Hf O Hf O O O O Sr O O O O O O O O Sr Sr Sr O Sr O O Tc O O Sr Tc", "tags": "011101100111100111110100110110010101000001100110000011000111101100001101111222121222221211121211222122211122121111222122121211211211111122222121111111111111111111111", "positions_angstrom": [[8.967, 6.445, 8.269], [0.795, 7.5, 13.669], [1.062, 1.963, 10.851], [5.002, 6.761, 9.824], [9.405, 0.626, 8.155], [8.089, 2.896, 15.094], [9.355, 4.859, 10.417], [9.169, 3.607, 6.4], [5.308, 5.463, 5.442], [6.054, 2.928, 13.271], [7.237, 9.412, 12.374], [7.324, 7.8, 11.977], [3.153, 6.59, 11.772], [7.286, 8.563, 8.033], [1.901, 3.538, 7.682], [1.894, 8.615, 13.901], [9.064, 10.453, 10.883], [2.07, 4.317, 9.049], [9.855, 10.385, 9.497], [2.778, 9.647, 9.879], [4.008, 9.13, 7.522], [3.617, 4.718, 9.214], [6.119, 5.39, 7.874], [0.86, 5.498, 8.942], [4.461, 10.537, 11.622], [8.028, 1.301, 12.968], [3.455, 10.267, 8.517], [8.406, 3.95, 12.711], [2.865, 10.273, 11.405], [6.698, 5.622, 6.322], [3.082, 10.198, 5.36], [0.667, 0.752, 9.837], [2.336, 0.606, 7.694], [7.763, 0.307, 11.75], [7.866, 4.524, 5.975], [2.186, 1.21, 11.715], [9.377, 0.523, 6.528], [7.292, 7.122, 5.966], [1.704, 3.716, 6.08], [3.676, 7.601, 5.226], [1.979, 0.696, 6.099], [2.121, 9.24, 12.372], [5.719, 7.484, 12.178], [3.804, 6.419, 7.406], [4.608, 0.813, 9.04], [4.831, 3.516, 12.354], [4.801, 2.608, 10.967], [8.884, 2.026, 6.076], [8.414, 7.812, 8.944], [9.402, 3.874, 7.985], [4.685, 5.792, 8.597], [0.396, 0.261, 5.951], [1.715, 3.275, 10.19], [0.313, 5.021, 12.583], [2.661, 4.949, 5.517], [9.754, 5.168, 8.89], [0.123, 4.007, 5.718], [10.259, 2.558, 11.581], [7.633, 2.788, 13.592], [5.306, 4.982, 11.792], [7.797, 7.621, 10.406], [7.172, 8.71, 6.399], [9.752, 4.097, 11.839], [3.474, 3.524, 13.123], [8.358, 9.813, 6.03], [4.127, 9.036, 5.905], [3.829, 6.07, 5.823], [2.122, 2.226, 5.523], [4.695, 6.432, 11.421], [5.157, 1.121, 10.558], [5.762, 9.239, 5.733], [9.803, 8.757, 9.147], [-0.557, 7.149, 20.95], [6.497, 3.307, 19.506], [4.689, 2.204, 19.153], [2.94, 9.554, 23.234], [-0.561, 5.673, 24.714], [1.187, 1.717, 24.337], [2.865, 8.681, 19.206], [6.436, 4.31, 23.244], [4.739, 6.012, 20.747], [1.189, 6.97, 24.342], [8.178, 5.72, 22.762], [6.44, 8.118, 24.769], [8.176, 0.469, 22.751], [-0.562, 8.116, 24.765], [2.819, 9.768, 21.057], [-0.562, 4.307, 23.239], [6.466, 9.902, 21.083], [1.129, 9.936, 19.009], [8.194, 2.139, 18.973], [4.691, 8.44, 22.953], [4.877, 4.791, 19.13], [1.187, 5.719, 22.759], [3.021, 7.11, 20.593], [1.888, 5.961, 17.586], [6.436, 2.865, 24.767], [6.438, 9.556, 23.234], [8.185, 3.194, 22.95], [8.117, 6.119, 20.536], [8.187, 8.44, 22.95], [-0.563, 9.555, 23.236], [6.432, 0.423, 24.708], [-0.459, 4.578, 21.11], [-0.624, 8.584, 19.392], [-0.565, 9.808, 21.081], [8.184, 1.719, 24.336], [4.686, 3.193, 22.953], [1.184, 0.73, 20.644], [4.689, 5.722, 22.76], [-0.616, 1.841, 20.909], [0.989, 5.77, 15.946], [-0.606, 3.298, 19.569], [2.947, 1.781, 20.888], [2.94, 0.42, 24.707], [1.19, 3.19, 22.948], [-0.562, 2.863, 24.76], [8.138, 0.604, 20.594], [4.685, 0.47, 22.749], [2.938, 8.114, 24.764], [6.404, 4.577, 21.132], [1.188, 8.44, 22.95], [8.208, 4.585, 19.241], [4.69, 6.969, 24.347], [4.51, 9.779, 19.1], [2.956, 3.256, 19.478], [4.686, 1.716, 24.337], [6.308, 7.088, 20.444], [2.919, 4.554, 21.046], [-0.57, 0.422, 24.707], [4.744, 0.611, 20.602], [8.481, 7.273, 18.91], [1.125, 6.047, 20.705], [8.462, 9.998, 18.922], [3.198, 4.318, 17.486], [6.481, 1.862, 20.858], [6.435, 5.673, 24.724], [8.187, 6.97, 24.346], [2.935, 2.862, 24.766], [2.938, 4.306, 23.241], [1.185, 0.467, 22.754], [1.089, 4.753, 19.067], [2.938, 5.672, 24.716], [2.633, 9.843, 17.03], [8.013, 1.043, 16.67], [6.65, 9.758, 16.151], [3.466, 7.183, 17.847], [4.558, 5.132, 15.469], [3.264, 8.23, 14.565], [0.286, 1.074, 16.776], [8.31, 7.07, 12.939], [6.028, 3.503, 17.185], [1.183, 2.255, 19.156], [9.484, 5.893, 14.565], [2.49, 5.44, 13.945], [5.428, 9.271, 14.319], [-0.13, 8.802, 17.005], [6.479, 8.572, 18.226], [1.137, 9.866, 14.798], [1.059, 7.339, 18.949], [5.027, 4.909, 17.089], [6.738, 0.867, 10.633], [6.116, 6.203, 17.298], [0.824, 7.119, 11.32], [0.995, 10.042, 16.591]]}, "run_times": ["melt and quench of 2 cells with the learned potential PET-MAD, 64 runs (165 atoms): 2,570 to 5,866 s each on 4 vCPUs (AMD EPYC, Intel Xeon).", "r²SCAN relaxation, 127 runs (165 atoms): 171 to 1,228 s each on 16 vCPUs (AMD EPYC, Intel Xeon).", "HSE06 single point, 4 runs (165 atoms): 699 to 2,235 s each on 16 vCPUs (AMD EPYC, Intel Xeon)."]}